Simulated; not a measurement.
{"formula": "LiHgPS4", "space_group": "I-4", "property": "band gap", "method": {"name": "HSE06, without phonons or spin–orbit coupling, but for the values that name the coupling", "program": "dft", "known_error": "In our tests on 150 semiconductors to which it gave 1 to 4 eV, HSE06 missed the measured gap by 0.3 eV on average, and was up to about 1 eV too narrow in ionic ones."}, "notes": ["The change that spin–orbit coupling makes to the gap is from HSE06 made self-consistent with it.", "Coordinates of k are in the reciprocal axes of the conventional cell."], "structure": {"cell": {"a": 5.952, "c": 9.345}, "sites": [["Li", "2a", 0, 0, 0], ["Hg", "2b", 0, 0, 0.5], ["P", "2c", 0, 0.5, 0.25], ["S", "8g", 0.2012, 0.2807, 0.1396]], "relaxed_in": "r²SCAN", "starting_structure": "a calculated one, made by putting other elements into a structure from the Materials Project or the Crystallography Open Database and relaxing it with the learned potential PET-OMat"}, "values": {"band_gap_eV": 3.35, "gap_type": "indirect", "valence_top_at": "zone-boundary point k = (0.5, 0.5, 0)", "conduction_bottom_at": "Γ", "least_direct_gap_eV": 3.56, "least_direct_gap_at": "zone-boundary point k = (0.5, 0.5, 0)", "band_gap_with_spin_orbit_eV": 3.35, "least_direct_gap_with_spin_orbit_eV": 3.56}, "ground_state": {"method": "r²SCAN", "program": "dft", "energy_above_hull_meV_per_atom": 0, "band_gap_eV": 2.67, "band_gap_with_spin_orbit_eV": 2.67, "magnetic_order": "none"}, "run_times": {"this_property": ["HSE06 single point (7 atoms, 4×4×4 k-mesh): 6 s on 16 vCPUs (AMD EPYC).", "HSE06 single point with band energies (7 atoms, 3×3×3 k-mesh, bands at 1 k-point): 7 s on 16 vCPUs (Intel Xeon Platinum 8124M).", "HSE06+SOC single point with band energies (7 atoms, 3×3×3 k-mesh, bands at 1 k-point): 22 s on 16 vCPUs (AMD EPYC 9R45).", "Together these used 9.3 vCPU-minutes."]}}